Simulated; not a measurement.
{"formula": "Sc3GaO6", "space_group": "R-3", "property": "surface energy and band edges", "of": {"face": "(1 0 -1 1)", "terminations": ["half a plane of Sc, with O at 0.33 Å and O at 0.94 Å beneath it as cut", "half a plane of Sc, with O at 0.36 Å and ScO2 at 1.08 Å beneath it as cut"]}, "method": {"name": "r²SCAN on a slab, with HSE06 for the band edges that are marked so", "program": "dft", "known_error": "In our tests on ten faces, ionisation energies were on average 0.4 eV off in HSE06 and 0.8 in r²SCAN, and up to 1.1 and 1.7 too low (MgO), and seven faces' affinities 0.3 and 0.4 eV off on average, and up to 0.9 and 1.2; the surface energy is untested."}, "notes": ["The band edges are the crystal's own, and leave out the face's states in the gap, which either side may hold.", "The cut leaves half of one plane on each side, and a face that ends in a whole plane can have very different values.", "The cut breaks 13.4 Sc–O (2.05 to 2.18 Å) and 5.4 Ga–O (1.97 to 2.00 Å) bonds per nm², for the two new faces together.", "The slab's two sides differ, so its energy and stress are their means, and any pair of numbers is in the order of the terminations.", "The slab is bare and stoichiometric. A learned potential (PET-OMat) chose its cut and starting positions, from which r²SCAN relaxed it, with its middle held. A reconstruction may have been missed.", "The remaining notes are on the crystal's structure and ground state.", "The gap in r²SCAN is typically 20 to 30% too narrow, by our tests."], "caution": "Some of these results are doubtful; see the notes after them.", "structure": {"cell": {"a": 8.773, "c": 10.228}, "sites": [["Sc", "18f", 0.0421, 0.2673, 0.2057], ["Ga", "3a", 0, 0, 0], ["Ga", "3b", 0, 0, 0.5], ["O", "18f", 0.0253, 0.2077, 0.4006], ["O", "18f", 0.0272, 0.1867, 0.8791]], "relaxed_in": "r²SCAN", "starting_structure": "a calculated one from the Alexandria database", "slab": {"atoms": 120, "thickness_A": 18.3, "surface_cell": {"a": 8.49, "b": 8.77, "gamma": 90.0}}}, "values": {"mean_surface_energy_J_per_m2": 1.63, "ionisation_energy_eV": [6.04, 6.0], "electron_affinity_eV": [1.08, 1.04], "ionisation_energy_hse06_eV": [6.72, 6.7], "electron_affinity_hse06_eV": [0.46, 0.44], "filled_surface_states_above_valence_top_eV": 0.67, "empty_surface_states_below_conduction_bottom_eV": 0.88, "mean_tensile_surface_stress_averaged_over_directions_N_per_m": 1.4, "outer_atoms_move_out_from_slab_middle_A": [{"Sc": -0.25}, {"Sc": -0.23}]}, "ground_state": {"method": "r²SCAN", "program": "dft", "energy_above_hull_meV_per_atom": 11, "magnetic_order": "none"}, "notes_on_the_results": {"notes": ["Relaxing forms new Sc–O bonds of 2.12 Å in place of severed ones.", "It moves O atoms by up to 1.4 Å, so the values are of a face that has rearranged, and may no longer end as it was cut.", "The remaining notes are on the crystal's structure and ground state.", "Learned potentials relaxed some other structures of this formula and put them higher, and DFT didn't calculate them, so one may still be lower."]}, "run_times": {"this_property": ["The learned potential PET-OMat, first guess at the structure, which DFT may not use (20 atoms): 10 s on 4 vCPUs (AMD EPYC).", "The learned potential PET-OMat, screening and relaxations of candidate slabs, 5 runs: from 10 s (at most 128 atoms) to 5.6 min (at most 128 atoms, 13 faces) on 16 vCPUs, summing to 12 min.", "r²SCAN relaxation in a fixed cell, 6 runs (cell with vacuum): from 41 s (120 atoms, 3 k-points, 6 steps) to 4.0 min (220 atoms, 4 k-points, 5 steps) on 16 vCPUs (AMD EPYC), summing to 10 min.", "r²SCAN single point (120 atoms, 8 k-points, cell with vacuum): 4 s on one H100 GPU.", "r²SCAN single point, 3 runs (20 atoms): from 10 s (4×4×4 k-mesh) to 26 s (104 k-points) on 4 vCPUs, summing to 56 s.", "r²SCAN single point, 13 runs: from 11 s (40 atoms, 36 k-points) to 3.1 min (60 atoms, 81 k-points, cell with vacuum) on 16 vCPUs (AMD EPYC), summing to 17 min.", "r²SCAN single point with band energies, 3 runs (cell with vacuum): from 3.6 min (120 atoms, 9 k-points, bands at 20 k-points) to 5.8 min (220 atoms, 4 k-points, bands at 14 k-points) on 16 vCPUs (AMD EPYC), summing to 14 min.", "r²SCAN single point with band energies, 2 runs (20 atoms, bands at 1 k-point): 8 s (3×3×3 k-mesh) and 9 s (32 k-points) on 4 vCPUs (AMD EPYC).", "HSE06 single point with band energies (20 atoms, 3×3×3 k-mesh, bands at 4 k-points): 18 s on 16 vCPUs (AMD EPYC).", "HSE06 single point, 2 runs (2 k-points, cell with vacuum): 36 min (140 atoms) and 93 min (120 atoms) on 32 vCPUs (AMD EPYC).", "HSE06 single point (80 atoms, 4 k-points, cell with vacuum): 75 min on 16 vCPUs (AMD EPYC).", "Together these used 104 vCPU-hours and 4 s of an H100.", "These runs were for 4 cuts of its faces together."]}}